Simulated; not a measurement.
{"material": "amorphous Si₁O₀.₈N₀.₈ on 4H-SiC", "family": "amorphous insulators on GaN and silicon carbide", "design": {"channel": "4H-SiC", "host": "Si", "guest": null, "share": 0.4, "nitrogen": 0.5}, "what": "one periodic stack of amorphous Si₁O₀.₈N₀.₈ and 4H-SiC(0001), with two interfaces", "formula": "C120H24N42O41Si166", "method": "Quenched from the melt with the learned potential PET-MAD, and partly relaxed in r²SCAN with the channel's inner planes held. The barriers use this stack's line-up, HSE06 edges for the channel, and dielectric-dependent PBE0 edges for the vibrating glass. The channel is two mirrored halves, whose backs are capped with hydrogen and face each other across a gap.", "check_against_measurements": {"summary": "Barriers for holes were compared with 18 photoemission values from three groups, mostly of simple oxides on GaN. A change of insulator within one group's values was 0.63 eV off, against 1.03 eV for predicting no change, but among the metal oxides alone it was hardly better than predicting no change. Barriers for electrons failed the same check (1.6 eV off, no better than no change), and oxynitrides, the interface's own dipole and the other properties are unchecked.", "properties": {"barrier for holes": {"bar": "missed, with an error in a change of 0.63 eV, where 0.5 was allowed and predicting no change gives 1.03", "least_change_taken_as_resolved": "0.65 eV"}}, "failed": {"barrier for electrons": "an error in a change of 1.63 eV, against a bar of 0.50 and 1.60 for predicting no change"}}, "known_limit": "Against 12 measured cases on GaN and SiC, ten of this method's conduction edges were within about 0.8 eV, as often high as low. MgO's was about 3 eV too low, and that of an oxide of Al and Ti 1.5 eV too high. So a change in the barrier for electrons between insulators was no better than predicting none.", "caveats": ["By our own rule, a cell is partly crystallised if its cations' strongest Bragg peak is over half a perfect crystal's. Glassy ones have 0.15 to 0.4 of it, and some lie between.", "The hybrid's gaps of these glasses can miss those of real films by about 2 eV either way. Silica's is 9.9 eV against a measured 8.9 (Afanas'ev and Stesmans, 2000), and MgO's barriers on GaN are 2.3 eV for holes and 0.1 for electrons, against a measured 1.2 and 2.8 (Supardan and colleagues, 2019)."], "against_photoemission": "This very pair wasn't compared. In the check's SiO₂ on 4H-SiC, the insulator's conduction edge over the channel's valence edge is 0.13 eV above one group's measured value, and the barrier for holes is 0.88 eV above one group's measured value. Nitrogen moves the valence edge, and this design may miss by another amount.", "quench_ps": 13.8, "partly_crystallised": false, "strongest_bragg_peak_of_the_cations": 0.291, "barriers_ev": {"electrons": 1.852, "holes": 1.438}, "r2scan_gap_at_one_k_point_ev": 2.395, "largest_force_left_ev_angstrom": 0.08, "structure_from_learned_potential": {"lattice_angstrom": [[9.228, 5.328, 0.0], [-9.228, 5.328, 0.0], [0.0, 0.0, 45.118]], "sites_fractional": [["Si", 0.0006, 0.4984, 0.6078], ["Si", 0.1636, 0.8355, 0.6067], ["Si", 0.9968, 0.9993, 0.6055], ["Si", 0.1602, 0.333, 0.6072], ["Si", 0.3417, 0.6766, 0.6104], ["Si", 0.3306, 0.1698, 0.6053], ["Si", 0.4935, 0.5009, 0.6104], ["Si", 0.6659, 0.8355, 0.6071], ["Si", 0.4991, 0.011, 0.6058], ["Si", 0.6686, 0.3423, 0.6095], ["Si", 0.8339, 0.6702, 0.6064], ["Si", 0.8257, 0.1661, 0.608], ["C", 0.1687, 0.669, 0.5957], ["C", 0.3291, 0.0018, 0.5925], ["C", 0.165, 0.1693, 0.5927], ["C", 0.3288, 0.5036, 0.5949], ["C", 0.5013, 0.8409, 0.5936], ["C", 0.4997, 0.3359, 0.5947], ["C", 0.664, 0.6667, 0.5942], ["C", 0.8312, 0.0023, 0.5936], ["C", 0.6668, 0.1745, 0.5934], ["C", 0.835, 0.5031, 0.5942], ["C", 0.9987, 0.8347, 0.5918], ["C", 0.9947, 0.3314, 0.593], ["Si", 0.1674, 0.6666, 0.5524], ["Si", 0.3325, 0.0001, 0.5509], ["Si", 0.1666, 0.1674, 0.551], ["Si", 0.3326, 0.5012, 0.5526], ["Si", 0.5, 0.8341, 0.5518], ["Si", 0.5004, 0.334, 0.5521], ["Si", 0.6657, 0.6664, 0.5521], ["Si", 0.8327, 0.0005, 0.5516], ["Si", 0.6672, 0.1686, 0.5516], ["Si", 0.8334, 0.5, 0.5519], ["Si", 0.9998, 0.8334, 0.5508], ["Si", 0.9989, 0.3327, 0.5515], ["C", 0.1667, 0.5, 0.5378], ["C", 0.3333, 0.8333, 0.5378], ["C", 0.1667, 1.0, 0.5378], ["C", 0.3333, 0.3333, 0.5378], ["C", 0.5, 0.6667, 0.5378], ["C", 0.5, 0.1667, 0.5378], ["C", 0.6667, 0.5, 0.5378], ["C", 0.8333, 0.8333, 0.5378], ["C", 0.6667, 1.0, 0.5378], ["C", 0.8333, 0.3333, 0.5378], ["C", 0.0, 0.6667, 0.5378], ["C", 0.0, 0.1667, 0.5378], ["Si", 0.1667, 0.5, 0.4958], ["Si", 0.3333, 0.8333, 0.4958], ["Si", 0.1667, 1.0, 0.4958], ["Si", 0.3333, 0.3333, 0.4958], ["Si", 0.5, 0.6667, 0.4958], ["Si", 0.5, 0.1667, 0.4958], ["Si", 0.6667, 0.5, 0.4958], ["Si", 0.8333, 0.8333, 0.4958], ["Si", 0.6667, 1.0, 0.4958], ["Si", 0.8333, 0.3333, 0.4958], ["Si", 0.0, 0.6667, 0.4958], ["Si", 0.0, 0.1667, 0.4958], ["C", 0.1667, 0.6667, 0.4818], ["C", 0.3333, 0.0, 0.4818], ["C", 0.1667, 0.1667, 0.4818], ["C", 0.3333, 0.5, 0.4818], ["C", 0.5, 0.8333, 0.4818], ["C", 0.5, 0.3333, 0.4818], ["C", 0.6667, 0.6667, 0.4818], ["C", 0.8333, 0.0, 0.4818], ["C", 0.6667, 0.1667, 0.4818], ["C", 0.8333, 0.5, 0.4818], ["C", 0.0, 0.8333, 0.4818], ["C", 0.0, 0.3333, 0.4818], ["Si", 0.1667, 0.6667, 0.44], ["Si", 0.3333, 0.0, 0.44], ["Si", 0.1667, 0.1667, 0.44], ["Si", 0.3333, 0.5, 0.44], ["Si", 0.5, 0.8333, 0.44], ["Si", 0.5, 0.3333, 0.44], ["Si", 0.6667, 0.6667, 0.44], ["Si", 0.8333, 0.0, 0.44], ["Si", 0.6667, 0.1667, 0.44], ["Si", 0.8333, 0.5, 0.44], ["Si", 0.0, 0.8333, 0.44], ["Si", 0.0, 0.3333, 0.44], ["C", 1.0, 0.5, 0.4261], ["C", 0.1667, 0.8333, 0.4261], ["C", 0.0, 0.0, 0.4261], ["C", 0.1667, 0.3333, 0.4261], ["C", 0.3333, 0.6667, 0.4261], ["C", 0.3333, 0.1667, 0.4261], ["C", 0.5, 0.5, 0.4261], ["C", 0.6667, 0.8333, 0.4261], ["C", 0.5, 1.0, 0.4261], ["C", 0.6667, 0.3333, 0.4261], ["C", 0.8333, 0.6667, 0.4261], ["C", 0.8333, 0.1667, 0.4261], ["Si", 1.0, 0.5, 0.3842], ["Si", 0.1667, 0.8333, 0.3842], ["Si", 0.0, 0.0, 0.3842], ["Si", 0.1667, 0.3333, 0.3842], ["Si", 0.3333, 0.6667, 0.3842], ["Si", 0.3333, 0.1667, 0.3842], ["Si", 0.5, 0.5, 0.3842], ["Si", 0.6667, 0.8333, 0.3842], ["Si", 0.5, 1.0, 0.3842], ["Si", 0.6667, 0.3333, 0.3842], ["Si", 0.8333, 0.6667, 0.3842], ["Si", 0.8333, 0.1667, 0.3842], ["C", 0.1667, 0.6667, 0.3702], ["C", 0.3333, 0.0, 0.3702], ["C", 0.1667, 0.1667, 0.3702], ["C", 0.3333, 0.5, 0.3702], ["C", 0.5, 0.8333, 0.3702], ["C", 0.5, 0.3333, 0.3702], ["C", 0.6667, 0.6667, 0.3702], ["C", 0.8333, 0.0, 0.3702], ["C", 0.6667, 0.1667, 0.3702], ["C", 0.8333, 0.5, 0.3702], ["C", 0.0, 0.8333, 0.3702], ["C", 0.0, 0.3333, 0.3702], ["H", 0.1667, 0.6667, 0.3465], ["H", 0.3333, 0.0, 0.3465], ["H", 0.1667, 0.1667, 0.3465], ["H", 0.3333, 0.5, 0.3465], ["H", 0.5, 0.8333, 0.3465], ["H", 0.5, 0.3333, 0.3465], ["H", 0.6667, 0.6667, 0.3465], ["H", 0.8333, 0.0, 0.3465], ["H", 0.6667, 0.1667, 0.3465], ["H", 0.8333, 0.5, 0.3465], ["H", 0.0, 0.8333, 0.3465], ["H", 0.0, 0.3333, 0.3465], ["Si", 0.0002, 0.5009, 0.0019], ["Si", 0.1656, 0.8301, 0.9991], ["Si", 0.9967, 0.0075, 0.0007], ["Si", 0.1688, 0.3384, 0.0024], ["Si", 0.3366, 0.6658, 0.9959], ["Si", 0.3222, 0.1636, 0.9959], ["Si", 0.5067, 0.5025, 0.0017], ["Si", 0.6702, 0.8415, 0.9998], ["Si", 0.4959, 0.0003, 0.9998], ["Si", 0.6668, 0.3375, 0.9997], ["Si", 0.8396, 0.6727, 0.9992], ["Si", 0.8321, 0.171, 0.0026], ["C", 0.1707, 0.6666, 0.0132], ["C", 0.3288, 0.0014, 0.0123], ["C", 0.1656, 0.1686, 0.0141], ["C", 0.3391, 0.506, 0.0139], ["C", 0.4988, 0.8335, 0.0126], ["C", 0.4952, 0.3281, 0.0132], ["C", 0.672, 0.6729, 0.0132], ["C", 0.8319, 0.0039, 0.0158], ["C", 0.6627, 0.1687, 0.0138], ["C", 0.8337, 0.5038, 0.0148], ["C", 0.0027, 0.8389, 0.0126], ["C", 0.0012, 0.3358, 0.0156], ["Si", 0.1683, 0.6668, 0.0554], ["Si", 0.3323, 0.0012, 0.055], ["Si", 0.1671, 0.1667, 0.0559], ["Si", 0.3347, 0.5024, 0.0558], ["Si", 0.4992, 0.8326, 0.0551], ["Si", 0.4984, 0.3309, 0.0554], ["Si", 0.6679, 0.6679, 0.0555], ["Si", 0.833, 0.0005, 0.0567], ["Si", 0.6653, 0.167, 0.0558], ["Si", 0.833, 0.5008, 0.0561], ["Si", 0.0005, 0.834, 0.0553], ["Si", 0.0003, 0.3336, 0.0567], ["C", 0.1667, 0.5, 0.0696], ["C", 0.3333, 0.8333, 0.0696], ["C", 0.1667, 1.0, 0.0696], ["C", 0.3333, 0.3333, 0.0696], ["C", 0.5, 0.6667, 0.0696], ["C", 0.5, 0.1667, 0.0696], ["C", 0.6667, 0.5, 0.0696], ["C", 0.8333, 0.8333, 0.0696], ["C", 0.6667, 1.0, 0.0696], ["C", 0.8333, 0.3333, 0.0696], ["C", 0.0, 0.6667, 0.0696], ["C", 0.0, 0.1667, 0.0696], ["Si", 0.1667, 0.5, 0.1116], ["Si", 0.3333, 0.8333, 0.1116], ["Si", 0.1667, 1.0, 0.1116], ["Si", 0.3333, 0.3333, 0.1116], ["Si", 0.5, 0.6667, 0.1116], ["Si", 0.5, 0.1667, 0.1116], ["Si", 0.6667, 0.5, 0.1116], ["Si", 0.8333, 0.8333, 0.1116], ["Si", 0.6667, 1.0, 0.1116], ["Si", 0.8333, 0.3333, 0.1116], ["Si", 0.0, 0.6667, 0.1116], ["Si", 0.0, 0.1667, 0.1116], ["C", 0.1667, 0.6667, 0.1256], ["C", 0.3333, 0.0, 0.1256], ["C", 0.1667, 0.1667, 0.1256], ["C", 0.3333, 0.5, 0.1256], ["C", 0.5, 0.8333, 0.1256], ["C", 0.5, 0.3333, 0.1256], ["C", 0.6667, 0.6667, 0.1256], ["C", 0.8333, 0.0, 0.1256], ["C", 0.6667, 0.1667, 0.1256], ["C", 0.8333, 0.5, 0.1256], ["C", 0.0, 0.8333, 0.1256], ["C", 0.0, 0.3333, 0.1256], ["Si", 0.1667, 0.6667, 0.1674], ["Si", 0.3333, 0.0, 0.1674], ["Si", 0.1667, 0.1667, 0.1674], ["Si", 0.3333, 0.5, 0.1674], ["Si", 0.5, 0.8333, 0.1674], ["Si", 0.5, 0.3333, 0.1674], ["Si", 0.6667, 0.6667, 0.1674], ["Si", 0.8333, 0.0, 0.1674], ["Si", 0.6667, 0.1667, 0.1674], ["Si", 0.8333, 0.5, 0.1674], ["Si", 0.0, 0.8333, 0.1674], ["Si", 0.0, 0.3333, 0.1674], ["C", 1.0, 0.5, 0.1813], ["C", 0.1667, 0.8333, 0.1813], ["C", 0.0, 0.0, 0.1813], ["C", 0.1667, 0.3333, 0.1813], ["C", 0.3333, 0.6667, 0.1813], ["C", 0.3333, 0.1667, 0.1813], ["C", 0.5, 0.5, 0.1813], ["C", 0.6667, 0.8333, 0.1813], ["C", 0.5, 1.0, 0.1813], ["C", 0.6667, 0.3333, 0.1813], ["C", 0.8333, 0.6667, 0.1813], ["C", 0.8333, 0.1667, 0.1813], ["Si", 1.0, 0.5, 0.2232], ["Si", 0.1667, 0.8333, 0.2232], ["Si", 0.0, 0.0, 0.2232], ["Si", 0.1667, 0.3333, 0.2232], ["Si", 0.3333, 0.6667, 0.2232], ["Si", 0.3333, 0.1667, 0.2232], ["Si", 0.5, 0.5, 0.2232], ["Si", 0.6667, 0.8333, 0.2232], ["Si", 0.5, 1.0, 0.2232], ["Si", 0.6667, 0.3333, 0.2232], ["Si", 0.8333, 0.6667, 0.2232], ["Si", 0.8333, 0.1667, 0.2232], ["C", 0.1667, 0.6667, 0.2372], ["C", 0.3333, 0.0, 0.2372], ["C", 0.1667, 0.1667, 0.2372], ["C", 0.3333, 0.5, 0.2372], ["C", 0.5, 0.8333, 0.2372], ["C", 0.5, 0.3333, 0.2372], ["C", 0.6667, 0.6667, 0.2372], ["C", 0.8333, 0.0, 0.2372], ["C", 0.6667, 0.1667, 0.2372], ["C", 0.8333, 0.5, 0.2372], ["C", 0.0, 0.8333, 0.2372], ["C", 0.0, 0.3333, 0.2372], ["H", 0.1667, 0.6667, 0.2609], ["H", 0.3333, 0.0, 0.2609], ["H", 0.1667, 0.1667, 0.2609], ["H", 0.3333, 0.5, 0.2609], ["H", 0.5, 0.8333, 0.2609], ["H", 0.5, 0.3333, 0.2609], ["H", 0.6667, 0.6667, 0.2609], ["H", 0.8333, 0.0, 0.2609], ["H", 0.6667, 0.1667, 0.2609], ["H", 0.8333, 0.5, 0.2609], ["H", 0.0, 0.8333, 0.2609], ["H", 0.0, 0.3333, 0.2609], ["Si", 0.3212, 0.5945, 0.9202], ["Si", 0.5885, 0.2316, 0.8471], ["N", 0.3236, 0.7395, 0.7178], ["O", 0.8822, 0.9443, 0.7359], ["N", 0.6534, 0.5378, 0.9121], ["N", 0.3254, 0.4475, 0.7048], ["O", 0.4748, 0.2782, 0.8346], ["N", 0.4467, 0.1925, 0.7815], ["O", 0.4661, 0.9795, 0.9639], ["O", 0.978, 0.637, 0.912], ["Si", 0.3531, 0.2298, 0.8088], ["Si", 0.8433, 0.3392, 0.9511], ["N", 0.7655, 0.5752, 0.8478], ["Si", 0.0043, 0.51, 0.8977], ["O", 0.2388, 0.8453, 0.832], ["O", 0.1256, 0.942, 0.7372], ["Si", 0.4976, 0.5409, 0.9025], ["N", 0.3433, 0.6832, 0.9555], ["N", 0.4772, 0.4953, 0.6461], ["O", 0.619, 0.1069, 0.9102], ["O", 0.4882, 0.9856, 0.8036], ["Si", 0.8738, 0.5271, 0.7336], ["O", 0.9762, 0.0244, 0.965], ["N", 0.4649, 0.6756, 0.893], ["N", 0.5127, 0.601, 0.8174], ["N", 0.3464, 0.5982, 0.7587], ["N", 0.0308, 0.3037, 0.8216], ["Si", 0.6452, 0.1012, 0.6671], ["N", 0.7117, 0.3677, 0.7473], ["O", 0.6646, 0.8399, 0.6434], ["N", 0.3345, 0.0014, 0.6951], ["Si", 0.9319, 0.0999, 0.7531], ["N", 0.5639, 0.9386, 0.6864], ["N", 0.5141, 0.0357, 0.7421], ["Si", 0.8613, 0.9622, 0.8185], ["O", 0.1664, 0.5564, 0.9074], ["N", 0.6948, 0.3603, 0.961], ["Si", 0.8506, 0.2093, 0.8338], ["O", 0.9949, 0.3414, 0.6943], ["N", 0.1601, 0.1408, 0.6937], ["O", 0.6359, 0.3234, 0.8783], ["N", 0.1194, 0.2911, 0.6452], ["Si", 0.7895, 0.1717, 0.9016], ["O", 0.267, 0.4974, 0.8538], ["O", 0.3261, 0.2146, 0.7339], ["N", 0.4925, 0.0489, 0.6429], ["O", 0.1962, 0.3585, 0.9668], ["Si", 0.9542, 0.081, 0.8831], ["N", 0.6657, 0.2221, 0.6947], ["O", 0.5054, 0.4876, 0.8684], ["Si", 0.4321, 0.9222, 0.7109], ["O", 0.6953, 0.8771, 0.9639], ["O", 0.6846, 0.3675, 0.6459], ["O", 0.9618, 0.8219, 0.6924], ["Si", 0.9958, 0.8344, 0.6577], ["O", 0.4442, 0.7829, 0.8428], ["O", 0.1869, 0.5916, 0.81], ["Si", 0.0099, 0.7522, 0.9391], ["N", 0.2436, 0.8116, 0.7732], ["Si", 0.4098, 0.5163, 0.7838], ["Si", 0.2272, 0.6689, 0.7507], ["Si", 0.1391, 0.1502, 0.6576], ["N", 0.5161, 0.4852, 0.9642], ["O", 0.9333, 0.9839, 0.8525], ["Si", 0.6562, 0.4833, 0.8765], ["O", 0.0047, 0.4704, 0.6438], ["N", 0.1662, 0.8094, 0.9609], ["O", 0.792, 0.793, 0.81], ["Si", 0.6811, 0.5115, 0.9483], ["Si", 0.4546, 0.0378, 0.8972], ["N", 0.8397, 0.0455, 0.9137], ["Si", 0.1239, 0.4745, 0.8373], ["Si", 0.8728, 0.5061, 0.8346], ["N", 0.972, 0.0707, 0.7889], ["N", 0.3382, 0.4385, 0.9197], ["O", 0.3797, 0.7109, 0.6465], ["Si", 0.2292, 0.2828, 0.7197], ["N", 0.4918, 0.0532, 0.8593], ["N", 0.0046, 0.5082, 0.8587], ["Si", 0.1177, 0.2185, 0.8058], ["Si", 0.9556, 0.8446, 0.7278], ["O", 0.9862, 0.4782, 0.966], ["N", 0.0047, 0.9905, 0.6439], ["Si", 0.4812, 0.5028, 0.6819], ["Si", 0.4351, 0.6309, 0.8523], ["Si", 0.5849, 0.3773, 0.7695], ["O", 0.7618, 0.0416, 0.8209], ["N", 0.8452, 0.6682, 0.9603], ["Si", 0.9807, 0.3198, 0.6591], ["O", 0.9757, 0.6311, 0.8093], ["N", 0.8807, 0.1872, 0.8698], ["Si", 0.3253, 0.0037, 0.6575], ["O", 0.3465, 0.1026, 0.9037], ["N", 0.0358, 0.5198, 0.7426], ["Si", 0.9953, 0.344, 0.7305], ["N", 0.8289, 0.1774, 0.9644], ["O", 0.571, 0.4249, 0.6943], ["N", 0.2904, 0.3448, 0.796], ["N", 0.0909, 0.2617, 0.7422], ["Si", 0.5323, 0.7835, 0.6673], ["O", 0.3001, 0.1488, 0.644], ["O", 0.1166, 0.1378, 0.8983], ["N", 0.1651, 0.856, 0.6456], ["Si", 0.6783, 0.197, 0.7328], ["Si", 0.6846, 0.6192, 0.8173], ["Si", 0.1999, 0.0777, 0.921], ["Si", 0.154, 0.726, 0.8059], ["Si", 0.3951, 0.6193, 0.7203], ["O", 0.6877, 0.4952, 0.7957], ["Si", 0.3331, 0.8381, 0.9474], ["O", 0.3587, 0.875, 0.9121], ["O", 0.8643, 0.6909, 0.6424], ["O", 0.5085, 0.4758, 0.7609], ["Si", 0.4154, 0.9119, 0.8352], ["Si", 0.4194, 0.0139, 0.7742], ["O", 0.8457, 0.507, 0.6976], ["Si", 0.6912, 0.3876, 0.6821], ["O", 0.1901, 0.1228, 0.8219], ["N", 0.7595, 0.3067, 0.8293], ["N", 0.8113, 0.1743, 0.6473], ["N", 0.5393, 0.6794, 0.6953], ["Si", 0.8349, 0.0268, 0.9505], ["N", 0.2935, 0.1782, 0.9555], ["O", 0.8878, 0.6832, 0.7429], ["N", 0.8331, 0.1905, 0.743], ["Si", 0.3374, 0.3582, 0.9515], ["N", 0.8769, 0.3486, 0.9144], ["O", 0.066, 0.9094, 0.9229], ["Si", 0.2414, 0.0645, 0.7148]]}, "structure_after_r2scan": {"lattice_angstrom": [[9.228, 5.328, 0.0], [-9.228, 5.328, 0.0], [0.0, 0.0, 45.118]], "sites_fractional": [["Si", 0.001, 0.4948, 0.608], ["Si", 0.1639, 0.8318, 0.6067], ["Si", 0.9967, 0.9958, 0.6057], ["Si", 0.1612, 0.3296, 0.6073], ["Si", 0.3422, 0.6729, 0.6101], ["Si", 0.3314, 0.1665, 0.6054], ["Si", 0.4945, 0.4971, 0.6102], ["Si", 0.6662, 0.8319, 0.6069], ["Si", 0.4997, 0.0073, 0.6056], ["Si", 0.6691, 0.3389, 0.6094], ["Si", 0.8344, 0.6671, 0.6063], ["Si", 0.8261, 0.1627, 0.6078], ["C", 0.1689, 0.6657, 0.5958], ["C", 0.3296, 0.9989, 0.5925], ["C", 0.1657, 0.1662, 0.5928], ["C", 0.3298, 0.5005, 0.5948], ["C", 0.5018, 0.8379, 0.5935], ["C", 0.5003, 0.3328, 0.5946], ["C", 0.6648, 0.664, 0.5941], ["C", 0.8316, 0.9994, 0.5936], ["C", 0.6671, 0.1716, 0.5933], ["C", 0.8357, 0.5004, 0.5943], ["C", 0.9992, 0.8319, 0.5918], ["C", 0.9956, 0.3287, 0.593], ["Si", 0.1673, 0.666, 0.5525], ["Si", 0.3325, 0.9995, 0.551], ["Si", 0.1667, 0.1669, 0.5511], ["Si", 0.3324, 0.5004, 0.5525], ["Si", 0.5001, 0.8337, 0.5517], ["Si", 0.5005, 0.3333, 0.5522], ["Si", 0.6659, 0.6657, 0.5521], ["Si", 0.8329, 1.0, 0.5516], ["Si", 0.6673, 0.1681, 0.5516], ["Si", 0.8336, 0.4995, 0.552], ["Si", 0.9999, 0.833, 0.5509], ["Si", 0.999, 0.3322, 0.5515], ["C", 0.1667, 0.5, 0.5378], ["C", 0.3333, 0.8333, 0.5378], ["C", 0.1667, 1.0, 0.5378], ["C", 0.3333, 0.3333, 0.5378], ["C", 0.5, 0.6667, 0.5378], ["C", 0.5, 0.1667, 0.5378], ["C", 0.6667, 0.5, 0.5378], ["C", 0.8333, 0.8333, 0.5378], ["C", 0.6667, 1.0, 0.5378], ["C", 0.8333, 0.3333, 0.5378], ["C", 0.0, 0.6667, 0.5378], ["C", 0.0, 0.1667, 0.5378], ["Si", 0.1667, 0.5, 0.4958], ["Si", 0.3333, 0.8333, 0.4958], ["Si", 0.1667, 1.0, 0.4958], ["Si", 0.3333, 0.3333, 0.4958], ["Si", 0.5, 0.6667, 0.4958], ["Si", 0.5, 0.1667, 0.4958], ["Si", 0.6667, 0.5, 0.4958], ["Si", 0.8333, 0.8333, 0.4958], ["Si", 0.6667, 1.0, 0.4958], ["Si", 0.8333, 0.3333, 0.4958], ["Si", 0.0, 0.6667, 0.4958], ["Si", 0.0, 0.1667, 0.4958], ["C", 0.1667, 0.6667, 0.4818], ["C", 0.3333, 0.0, 0.4818], ["C", 0.1667, 0.1667, 0.4818], ["C", 0.3333, 0.5, 0.4818], ["C", 0.5, 0.8333, 0.4818], ["C", 0.5, 0.3333, 0.4818], ["C", 0.6667, 0.6667, 0.4818], ["C", 0.8333, 0.0, 0.4818], ["C", 0.6667, 0.1667, 0.4818], ["C", 0.8333, 0.5, 0.4818], ["C", 0.0, 0.8333, 0.4818], ["C", 0.0, 0.3333, 0.4818], ["Si", 0.1667, 0.6667, 0.44], ["Si", 0.3333, 0.0, 0.44], ["Si", 0.1667, 0.1667, 0.44], ["Si", 0.3333, 0.5, 0.44], ["Si", 0.5, 0.8333, 0.44], ["Si", 0.5, 0.3333, 0.44], ["Si", 0.6667, 0.6667, 0.44], ["Si", 0.8333, 0.0, 0.44], ["Si", 0.6667, 0.1667, 0.44], ["Si", 0.8333, 0.5, 0.44], ["Si", 0.0, 0.8333, 0.44], ["Si", 0.0, 0.3333, 0.44], ["C", 1.0, 0.5, 0.4261], ["C", 0.1667, 0.8333, 0.4261], ["C", 0.0, 0.0, 0.4261], ["C", 0.1667, 0.3333, 0.4261], ["C", 0.3333, 0.6667, 0.4261], ["C", 0.3333, 0.1667, 0.4261], ["C", 0.5, 0.5, 0.4261], ["C", 0.6667, 0.8333, 0.4261], ["C", 0.5, 1.0, 0.4261], ["C", 0.6667, 0.3333, 0.4261], ["C", 0.8333, 0.6667, 0.4261], ["C", 0.8333, 0.1667, 0.4261], ["Si", 1.0, 0.5, 0.3842], ["Si", 0.1667, 0.8333, 0.3842], ["Si", 0.0, 0.0, 0.3842], ["Si", 0.1667, 0.3333, 0.3842], ["Si", 0.3333, 0.6667, 0.3842], ["Si", 0.3333, 0.1667, 0.3842], ["Si", 0.5, 0.5, 0.3842], ["Si", 0.6667, 0.8333, 0.3842], ["Si", 0.5, 1.0, 0.3842], ["Si", 0.6667, 0.3333, 0.3842], ["Si", 0.8333, 0.6667, 0.3842], ["Si", 0.8333, 0.1667, 0.3842], ["C", 0.1667, 0.6667, 0.3702], ["C", 0.3333, 0.0, 0.3702], ["C", 0.1667, 0.1667, 0.3702], ["C", 0.3333, 0.5, 0.3702], ["C", 0.5, 0.8333, 0.3702], ["C", 0.5, 0.3333, 0.3702], ["C", 0.6667, 0.6667, 0.3702], ["C", 0.8333, 0.0, 0.3702], ["C", 0.6667, 0.1667, 0.3702], ["C", 0.8333, 0.5, 0.3702], ["C", 0.0, 0.8333, 0.3702], ["C", 0.0, 0.3333, 0.3702], ["H", 0.1667, 0.6667, 0.3465], ["H", 0.3333, 0.0, 0.3465], ["H", 0.1667, 0.1667, 0.3465], ["H", 0.3333, 0.5, 0.3465], ["H", 0.5, 0.8333, 0.3465], ["H", 0.5, 0.3333, 0.3465], ["H", 0.6667, 0.6667, 0.3465], ["H", 0.8333, 0.0, 0.3465], ["H", 0.6667, 0.1667, 0.3465], ["H", 0.8333, 0.5, 0.3465], ["H", 0.0, 0.8333, 0.3465], ["H", 0.0, 0.3333, 0.3465], ["Si", 0.9999, 0.4975, 0.0018], ["Si", 0.1655, 0.8275, 0.999], ["Si", 0.9968, 0.0045, 0.0008], ["Si", 0.1694, 0.3358, 0.0022], ["Si", 0.3364, 0.6629, 0.9961], ["Si", 0.3226, 0.1605, 0.996], ["Si", 0.5068, 0.4999, 0.0014], ["Si", 0.6699, 0.8386, 0.9999], ["Si", 0.4957, 0.9971, 0.9998], ["Si", 0.6672, 0.3345, 0.9996], ["Si", 0.8398, 0.67, 0.9991], ["Si", 0.8322, 0.1678, 0.0024], ["C", 0.1697, 0.664, 0.0131], ["C", 0.3292, 0.9989, 0.0124], ["C", 0.1656, 0.1661, 0.0141], ["C", 0.3393, 0.5035, 0.014], ["C", 0.499, 0.8313, 0.0127], ["C", 0.4956, 0.326, 0.0132], ["C", 0.6719, 0.6706, 0.0131], ["C", 0.8321, 0.0013, 0.0158], ["C", 0.6628, 0.1658, 0.0137], ["C", 0.8339, 0.5015, 0.0147], ["C", 0.003, 0.8368, 0.0126], ["C", 0.0016, 0.3332, 0.0154], ["Si", 0.168, 0.6661, 0.0553], ["Si", 0.3322, 0.0006, 0.055], ["Si", 0.167, 0.1662, 0.0558], ["Si", 0.3348, 0.502, 0.0557], ["Si", 0.4993, 0.8321, 0.0551], ["Si", 0.4983, 0.3303, 0.0553], ["Si", 0.6678, 0.6675, 0.0555], ["Si", 0.833, 0.0002, 0.0566], ["Si", 0.6652, 0.1664, 0.0558], ["Si", 0.8331, 0.5004, 0.056], ["Si", 0.0006, 0.8336, 0.0553], ["Si", 0.0004, 0.3331, 0.0566], ["C", 0.1667, 0.5, 0.0696], ["C", 0.3333, 0.8333, 0.0696], ["C", 0.1667, 1.0, 0.0696], ["C", 0.3333, 0.3333, 0.0696], ["C", 0.5, 0.6667, 0.0696], ["C", 0.5, 0.1667, 0.0696], ["C", 0.6667, 0.5, 0.0696], ["C", 0.8333, 0.8333, 0.0696], ["C", 0.6667, 1.0, 0.0696], ["C", 0.8333, 0.3333, 0.0696], ["C", 0.0, 0.6667, 0.0696], ["C", 0.0, 0.1667, 0.0696], ["Si", 0.1667, 0.5, 0.1116], ["Si", 0.3333, 0.8333, 0.1116], ["Si", 0.1667, 1.0, 0.1116], ["Si", 0.3333, 0.3333, 0.1116], ["Si", 0.5, 0.6667, 0.1116], ["Si", 0.5, 0.1667, 0.1116], ["Si", 0.6667, 0.5, 0.1116], ["Si", 0.8333, 0.8333, 0.1116], ["Si", 0.6667, 1.0, 0.1116], ["Si", 0.8333, 0.3333, 0.1116], ["Si", 0.0, 0.6667, 0.1116], ["Si", 0.0, 0.1667, 0.1116], ["C", 0.1667, 0.6667, 0.1256], ["C", 0.3333, 0.0, 0.1256], ["C", 0.1667, 0.1667, 0.1256], ["C", 0.3333, 0.5, 0.1256], ["C", 0.5, 0.8333, 0.1256], ["C", 0.5, 0.3333, 0.1256], ["C", 0.6667, 0.6667, 0.1256], ["C", 0.8333, 0.0, 0.1256], ["C", 0.6667, 0.1667, 0.1256], ["C", 0.8333, 0.5, 0.1256], ["C", 0.0, 0.8333, 0.1256], ["C", 0.0, 0.3333, 0.1256], ["Si", 0.1667, 0.6667, 0.1674], ["Si", 0.3333, 0.0, 0.1674], ["Si", 0.1667, 0.1667, 0.1674], ["Si", 0.3333, 0.5, 0.1674], ["Si", 0.5, 0.8333, 0.1674], ["Si", 0.5, 0.3333, 0.1674], ["Si", 0.6667, 0.6667, 0.1674], ["Si", 0.8333, 0.0, 0.1674], ["Si", 0.6667, 0.1667, 0.1674], ["Si", 0.8333, 0.5, 0.1674], ["Si", 0.0, 0.8333, 0.1674], ["Si", 0.0, 0.3333, 0.1674], ["C", 1.0, 0.5, 0.1813], ["C", 0.1667, 0.8333, 0.1813], ["C", 0.0, 0.0, 0.1813], ["C", 0.1667, 0.3333, 0.1813], ["C", 0.3333, 0.6667, 0.1813], ["C", 0.3333, 0.1667, 0.1813], ["C", 0.5, 0.5, 0.1813], ["C", 0.6667, 0.8333, 0.1813], ["C", 0.5, 1.0, 0.1813], ["C", 0.6667, 0.3333, 0.1813], ["C", 0.8333, 0.6667, 0.1813], ["C", 0.8333, 0.1667, 0.1813], ["Si", 1.0, 0.5, 0.2232], ["Si", 0.1667, 0.8333, 0.2232], ["Si", 0.0, 0.0, 0.2232], ["Si", 0.1667, 0.3333, 0.2232], ["Si", 0.3333, 0.6667, 0.2232], ["Si", 0.3333, 0.1667, 0.2232], ["Si", 0.5, 0.5, 0.2232], ["Si", 0.6667, 0.8333, 0.2232], ["Si", 0.5, 1.0, 0.2232], ["Si", 0.6667, 0.3333, 0.2232], ["Si", 0.8333, 0.6667, 0.2232], ["Si", 0.8333, 0.1667, 0.2232], ["C", 0.1667, 0.6667, 0.2372], ["C", 0.3333, 0.0, 0.2372], ["C", 0.1667, 0.1667, 0.2372], ["C", 0.3333, 0.5, 0.2372], ["C", 0.5, 0.8333, 0.2372], ["C", 0.5, 0.3333, 0.2372], ["C", 0.6667, 0.6667, 0.2372], ["C", 0.8333, 0.0, 0.2372], ["C", 0.6667, 0.1667, 0.2372], ["C", 0.8333, 0.5, 0.2372], ["C", 0.0, 0.8333, 0.2372], ["C", 0.0, 0.3333, 0.2372], ["H", 0.1667, 0.6667, 0.2609], ["H", 0.3333, 0.0, 0.2609], ["H", 0.1667, 0.1667, 0.2609], ["H", 0.3333, 0.5, 0.2609], ["H", 0.5, 0.8333, 0.2609], ["H", 0.5, 0.3333, 0.2609], ["H", 0.6667, 0.6667, 0.2609], ["H", 0.8333, 0.0, 0.2609], ["H", 0.6667, 0.1667, 0.2609], ["H", 0.8333, 0.5, 0.2609], ["H", 0.0, 0.8333, 0.2609], ["H", 0.0, 0.3333, 0.2609], ["Si", 0.3248, 0.5917, 0.9203], ["Si", 0.5919, 0.2242, 0.8469], ["N", 0.3269, 0.7311, 0.718], ["O", 0.8848, 0.9342, 0.7362], ["N", 0.6551, 0.5309, 0.9119], ["N", 0.3297, 0.438, 0.705], ["O", 0.4782, 0.2714, 0.8344], ["N", 0.4505, 0.1823, 0.7816], ["O", 0.4647, 0.9746, 0.964], ["O", 0.979, 0.6295, 0.912], ["Si", 0.3559, 0.2194, 0.8086], ["Si", 0.8436, 0.3336, 0.9507], ["N", 0.7683, 0.5657, 0.8474], ["Si", 0.0073, 0.5035, 0.8976], ["O", 0.2463, 0.8323, 0.8328], ["O", 0.1281, 0.9304, 0.737], ["Si", 0.5025, 0.5397, 0.9028], ["N", 0.3438, 0.6792, 0.9555], ["N", 0.4768, 0.488, 0.6458], ["O", 0.6212, 0.1012, 0.9102], ["O", 0.494, 0.9764, 0.8036], ["Si", 0.8768, 0.5173, 0.7336], ["O", 0.9763, 0.0189, 0.965], ["N", 0.4674, 0.6719, 0.8933], ["N", 0.5166, 0.5896, 0.8168], ["N", 0.3497, 0.5871, 0.7582], ["N", 0.0349, 0.294, 0.822], ["Si", 0.6458, 0.0938, 0.6669], ["N", 0.7147, 0.3573, 0.7471], ["O", 0.665, 0.835, 0.6431], ["N", 0.3363, 0.9929, 0.695], ["Si", 0.9349, 0.0908, 0.7532], ["N", 0.5645, 0.9307, 0.686], ["N", 0.5161, 0.0258, 0.7419], ["Si", 0.8653, 0.9535, 0.8185], ["O", 0.1696, 0.5514, 0.9074], ["N", 0.6961, 0.3561, 0.9608], ["Si", 0.8537, 0.2003, 0.8337], ["O", 0.9973, 0.3334, 0.6943], ["N", 0.1648, 0.1338, 0.6937], ["O", 0.6348, 0.3166, 0.8783], ["N", 0.1194, 0.2849, 0.6451], ["Si", 0.7916, 0.1638, 0.9016], ["O", 0.2723, 0.4909, 0.8536], ["O", 0.3275, 0.2033, 0.7343], ["N", 0.4936, 0.0437, 0.6429], ["O", 0.2002, 0.3555, 0.9668], ["Si", 0.9551, 0.0722, 0.8831], ["N", 0.6671, 0.2139, 0.6946], ["O", 0.5119, 0.4912, 0.8681], ["Si", 0.434, 0.9135, 0.7108], ["O", 0.695, 0.8721, 0.964], ["O", 0.6863, 0.3615, 0.6458], ["O", 0.9641, 0.8157, 0.6924], ["Si", 0.9969, 0.8293, 0.6576], ["O", 0.4577, 0.7763, 0.842], ["O", 0.1897, 0.5798, 0.8096], ["Si", 0.0103, 0.7464, 0.9388], ["N", 0.2494, 0.8026, 0.7736], ["Si", 0.4134, 0.5055, 0.7836], ["Si", 0.2305, 0.659, 0.7508], ["Si", 0.1393, 0.1445, 0.6578], ["N", 0.518, 0.4803, 0.9639], ["O", 0.9351, 0.9741, 0.8527], ["Si", 0.6591, 0.4778, 0.8762], ["O", 0.0059, 0.4649, 0.6439], ["N", 0.167, 0.8062, 0.9605], ["O", 0.7959, 0.7844, 0.8099], ["Si", 0.6828, 0.5068, 0.9482], ["Si", 0.4568, 0.0308, 0.897], ["N", 0.8413, 0.0371, 0.9137], ["Si", 0.1277, 0.4651, 0.8374], ["Si", 0.8767, 0.4978, 0.8344], ["N", 0.9762, 0.0616, 0.7889], ["N", 0.3421, 0.4354, 0.9195], ["O", 0.3806, 0.7049, 0.6462], ["Si", 0.2332, 0.2738, 0.7201], ["N", 0.4957, 0.0453, 0.8593], ["N", 0.0086, 0.5003, 0.8587], ["Si", 0.1214, 0.209, 0.806], ["Si", 0.9579, 0.8347, 0.7278], ["O", 0.9857, 0.4724, 0.9658], ["N", 0.0055, 0.9855, 0.644], ["Si", 0.4836, 0.4948, 0.6815], ["Si", 0.4417, 0.6213, 0.8521], ["Si", 0.5894, 0.3667, 0.7696], ["O", 0.7663, 0.0331, 0.8206], ["N", 0.8464, 0.6644, 0.96], ["Si", 0.9816, 0.3139, 0.6591], ["O", 0.9815, 0.6235, 0.8095], ["N", 0.8801, 0.1762, 0.8698], ["Si", 0.3269, 0.997, 0.6575], ["O", 0.3478, 0.094, 0.9037], ["N", 0.0387, 0.5104, 0.7424], ["Si", 0.9983, 0.3342, 0.7305], ["N", 0.8292, 0.1722, 0.9641], ["O", 0.5729, 0.4167, 0.694], ["N", 0.2933, 0.3345, 0.7959], ["N", 0.0934, 0.2517, 0.742], ["Si", 0.5331, 0.7763, 0.667], ["O", 0.3011, 0.1429, 0.6439], ["O", 0.1189, 0.1321, 0.898], ["N", 0.1656, 0.8517, 0.6455], ["Si", 0.6806, 0.1868, 0.7326], ["Si", 0.6889, 0.6102, 0.8167], ["Si", 0.2012, 0.0715, 0.9209], ["Si", 0.1601, 0.7164, 0.8063], ["Si", 0.3971, 0.6102, 0.72], ["O", 0.6957, 0.4884, 0.795], ["Si", 0.3335, 0.8334, 0.9473], ["O", 0.3611, 0.868, 0.9119], ["O", 0.8645, 0.6871, 0.6423], ["O", 0.5118, 0.4637, 0.761], ["Si", 0.4235, 0.9027, 0.8353], ["Si", 0.4225, 0.0023, 0.7744], ["O", 0.8477, 0.4987, 0.6975], ["Si", 0.6935, 0.3793, 0.6821], ["O", 0.1935, 0.1113, 0.8216], ["N", 0.7629, 0.2985, 0.8293], ["N", 0.8122, 0.1694, 0.6472], ["N", 0.5398, 0.6709, 0.6948], ["Si", 0.8348, 0.0208, 0.9506], ["N", 0.2936, 0.1728, 0.9551], ["O", 0.8895, 0.6731, 0.7426], ["N", 0.8353, 0.1797, 0.7426], ["Si", 0.3388, 0.3529, 0.9511], ["N", 0.8792, 0.3419, 0.9141], ["O", 0.0659, 0.9026, 0.9221], ["Si", 0.2431, 0.0548, 0.7148]]}, "definitions": "The barrier for holes is the channel's valence edge less the insulator's, and that for electrons is the insulator's conduction edge less the channel's. By our own rule, the glass's valence edge passes over one filled level for every 20 anions, which in oxides usually puts it 0.2 to 0.7 eV under the highest, and with nitrogen can put it further. Its conduction edge passes over up to as many empty levels that are spread over fewer than ten atoms.", "run_times": ["r²SCAN and HSE06 on the channel's crystal (8 atoms): 8 s on 16 vCPUs (Intel Xeon).", "melt, quench and vibrations of the glass with PET-MAD, 6 runs (125 atoms): 1,807 to 3,124 s each on 4 vCPUs (AMD EPYC).", "r²SCAN relaxation of the glass in the DFT code, 5 runs (125 atoms): 89 to 434 s each on 16 vCPUs (AMD EPYC).", "levels of the glass in the DFT code, once with HSE06 and twice with dielectric-dependent PBE0, 5 runs (125 atoms): 281 to 481 s each on 16 vCPUs (AMD EPYC, Intel Xeon).", "r²SCAN relaxation of the glass in the DFT code, with no result: 279 s on 16 vCPUs (AMD EPYC).", "melt and quench of the insulator on the channel with PET-MAD, 10 runs (297 atoms): 744 to 2,793 s each on 16 vCPUs (AMD EPYC, Intel Xeon).", "r²SCAN relaxation of the stack in the DFT code, 10 runs (393 atoms): 163 to 406 s each on 16 vCPUs (AMD EPYC, Intel Xeon)."]}